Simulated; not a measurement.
{"title": "Selective deposition: binding and first reactions of Ru(C₆H₆)(chd) [(benzene)(1,3-cyclohexadiene)ruthenium] on β-Si₃N₄(0001) with 6.0 OH and 6.0 NH per nm²", "notation": "A star marks what is bound to the surface. ·H marks a molecule or ligand that has taken up a hydrogen. C₆H₆ is benzene and chd is 1,3-cyclohexadiene.", "series": [{"series": "Selective deposition: Ru(C₆H₆)(chd) [(benzene)(1,3-cyclohexadiene)ruthenium] on each surface", "what_changes": "the surface"}, {"series": "Selective deposition: each precursor on β-Si₃N₄(0001) with 6.0 OH and 6.0 NH per nm²", "what_changes": "the precursor"}], "method": {"slab": "The slab was cut from the bulk crystal, with five atomic planes. Its lowest layers are held at the bulk's places, and their cut bonds are capped with H. Its top was annealed with the learned potential PET-MAD-S 1.6, and r²SCAN+rVV10 then chose among several forms. For this record DFT relaxed all but the 60 held atoms of the slab's 150 (Si₄₅N₆₀H₃₆O₉), in a periodic cell of 13.16 by 13.16 Å at 120° (1.50 nm²) that is 30 Å high.", "dft": "Plane-wave PAW DFT, with a cutoff of 540 eV (around which the plane waves fade out), the Γ point alone, Gaussian smearing of 0.01 eV and a dipole correction. Each gas is one molecule in a box, at the same cutoff. Structures were converged on r²SCAN+rVV10's own forces, to 0.03 eV/Å unless a doubt says otherwise, by our optimiser, in which a learned potential only chooses the next point. Each energy is then a single point with a search for lower electronic states, magnetic ones included. The values in HSE06-D3(BJ), optB88-vdW, rev-vdW-DF2 and ωB97M-V are such single points on r²SCAN+rVV10's structures, and not those methods' own minima or saddles. ωB97M-V was run only where r²SCAN+rVV10 gives the slab a gap of over 1.2 eV in all the states concerned.", "search_for_poses": "Poses of the whole molecule were proposed by the learned potential PET-MAD-S 1.6.0 and another learned potential, from 240 starts and by brief heating. DFT relaxed 7 of the lowest. The bound state is the lowest that stayed whole, of those and of the reactions' own starts, and a lower one may exist.", "search_for_reactions": "The sorts of reaction were chosen by rule, from the molecule's groups and the face's sites. Each was searched with the potential PET-MAD (PET-MAD-S 1.6, learned from r²SCAN without spin), with D3(BJ) added, from many docked starts at a few sites of each kind and from the lowest poses, by climbing from half-made bonds and by driving them. A second search with a learned potential proposed further paths. DFT followed the likeliest paths of the likeliest sorts, going by their tops and by how firmly their products are held. A product is its own path's, and a lower one may lie at another site. A saddle has a negative curvature in DFT, and was followed down on both sides. No barrier was searched for between the gas, the bound state and a path's own start. A lower path, or another reaction altogether, may exist.", "warnings": "The optimiser's points go through the program's interface for dynamics, which can warn of a trajectory's energy whenever the search jumps to an unrelated structure. A real change of electronic state at a given structure shows against its single point, and is then listed as a doubt.", "states": "All of these are r²SCAN+rVV10's, unless a key names another method. An atom's number is its place in the cell, and a bonded neighbour is any atom within about 1.3 times the sum of the covalent radii, which at a saddle can be a mere contact. Energies count from the surface before the step, with any arriving gas far away. An imaginary wavenumber is from DFT's curvature along a direction that the optimiser's model gave, so its size is a lower limit. Atoms' moments are Hirshfeld's. A slab's gap and edges are those of the whole thin slab at its k-points, surface states and underside included, so they aren't the material's own. Where a molecule has no bound empty level, its LUMO is a state of its box. The dipole is the whole cell's, and is positive where its positive end is on top. Lists of vibrations hold the other atoms still, and so can give a smaller imaginary one. Positions are those of the molecule and the atoms that hold it, with the vacuum along +z."}, "known_errors": ["This method's transition states missed our check against measurements: r²SCAN+rVV10 put 18 of 19, mostly of small molecules on silicon and metals, lower against the gas than experiments do, and was off by 0.38 eV on average (76% of their mean size, or 3.7 decades in a rate at 250 °C), and rev-vdW-DF2 by 0.30 eV (59%). A second check judged r²SCAN+rVV10's mean errors by pass marks that we fixed beforehand. Its measurements are mostly of small molecules, and its desorptions mostly of weakly bound ones, near 200 K. The 55 free-energy barriers to desorption from metals were 22% off, mostly too high, which passes, but is no better than guessing one value for all (rev-vdW-DF2 was 30% off, mostly too low, and misses). Without Au and Ag r²SCAN+rVV10's error is 32%, which would miss. The 31 on bare oxides and graphite were 18% off, which passes (rev-vdW-DF2 was 29% off, and misses). The 20 prefactors of desorption were 1.5 decades off, mostly too high, which only just passes, but is no better than guessing one value for all. The 16 free-energy barriers to a first reaction on metals were 26% off, mostly too low, which misses (rev-vdW-DF2 was 26% off, mostly too low, and misses). The 14 free-energy barriers to a layer's decomposition on metals were 51% off, mostly too high, which misses, and is no better than guessing one value for all (rev-vdW-DF2 was 50% off, and misses). The worst was four times too high, in a perfect layer that left its fragments no free site, and 3 more layers gave no value. The 10 chances that a precursor reacts at a collision were 4.2 decades off, too high in 8, which misses, and is no better than guessing one value for all (rev-vdW-DF2 was 4.0 decades off, too high in 8, and misses). About half of those references are our estimates from the dose that saturates a face, whereas the calculation is for its best site. The 12 chances that H₂ or CH₄ reacts at a collision with a metal were 1.6 decades off, too high in 12, which passes (rev-vdW-DF2 was 1.0 decades off, too high in 10, and passes). The 43 full layers' densities were 27% off, which misses. On metals the outcome was right for 42 of 43 molecules that react on heating, and 18 of 27 that leave whole, which misses. Another 5 of its slowest cases hadn't ended. No rate was checked for a precursor of Mo, Ru or Hf, on a native oxide, or for any precursor on a layer.", "In r²SCAN+rVV10, 39 bound states moved by 0.02 eV on average (1% of the binding), and by 0.2 eV at most. The tops of 34 fastest reactions moved by 0.11 eV (11% of the barrier): four were lower by 0.1 to 0.5 eV, and three were higher, the worst by 0.8 and 1.2 eV. Once a slower reaction's top fell by 0.5 eV, which made it the fastest. Both searches share their potentials and their rules for sites, so they can miss the same path.", "Outside the rates, energies are electronic ones, extrapolated to no smearing, with no zero-point, thermal or entropy terms and no spin–orbit coupling. They hold for this slab and coverage, and the slab's size wasn't varied for this case.", "The face is one ideal slab, without steps, defects or impurities other than any that its description names, and it carries one such molecule in each cell.", "These are calculated steps on ideal slabs, and no forecast of whether or where a film grows, even where the methods agree. A rule that we built on such steps called 22 of 50 published cases of selective deposition rightly (44%), where always saying “no selectivity” gets 25.", "The hydroxylated Si₃N₄ slab isn't in its lowest form. The values here count from the slab as it was prepared, unless they say otherwise."], "binding": {"value": {"quantity": "adsorption energy, which is negative where it binds. With its sign turned it's the barrier to desorption, if none lies in the way of adsorption", "eV": {"r²SCAN+rVV10": -0.77, "HSE06-D3(BJ)": -0.79, "optB88-vdW": -0.86, "rev-vdW-DF2": -0.62, "ωB97M-V": -0.87}, "agreement": "The slab's 5 methods with dispersion agree on the sign, and span 0.25 eV, or 32% of r²SCAN+rVV10's value."}, "relaxed_poses_above_the_lowest_in_r²SCAN+rVV10_eV": "0.00, 0.02, 0.06, 0.11, 0.11, 0.11, 1.37. These are the relaxations' own energies, before any search for a lower magnetic state.", "shortest_distances_Å": {"its Ru to the face's H": 2.64}, "states": {"the surface alone": {"bonded_neighbours_Å": {"H136": "O133 0.97"}, "bader_charges_e": {"H136": 0.61}, "gap_eV": {"r²SCAN+rVV10": 4.69, "HSE06-D3(BJ)": 5.07}, "band_edges_from_the_vacuum_eV": {"r²SCAN+rVV10": {"highest_filled": -6.61, "lowest_empty": -1.92}, "HSE06-D3(BJ)": {"highest_filled": -7.25, "lowest_empty": -2.17}}, "dipole_e_Å": -1.2}, "the free molecule": {"bonded_neighbours_Å": {"Ru151": "10 C at 2.13 to 2.24", "C155": "H161 1.08, C156 1.42, C154 1.42, Ru151 2.21"}, "bader_charges_e": {"Ru151": 0.68, "C155": -0.09}, "homo_lumo_gap_eV": {"r²SCAN+rVV10": 3.65, "HSE06-D3(BJ)": 4.42}}, "the bound molecule": {"bonded_neighbours_Å": {"H136": "O133 0.98", "Ru151": "10 C at 2.11 to 2.25", "C155": "H161 1.08, C154 1.42, C156 1.42, Ru151 2.24"}, "bader_charges_e": {"H136": 0.61, "Ru151": 0.65, "C155": -0.1, "sum over the atoms from the gas": 0.07}, "gap_eV": {"r²SCAN+rVV10": 3.61, "HSE06-D3(BJ)": 3.78}, "dipole_e_Å": -0.49}}, "vibrations": {"method": "r²SCAN+rVV10, harmonic, with imaginary wavenumbers written as negative", "moving_atoms": "C12H14Ru", "zero_point_energy_less_the_reactants_eV": 0.04, "wavenumbers_per_cm": [3204, 3196, 3184, 3180, 3172, 3162, 3157, 3141, 3100, 3096, 3045, 3031, 3002, 2985, 1528, 1516, 1489, 1474, 1462, 1461, 1444, 1437, 1410, 1403, 1349, 1344, 1330, 1279, 1244, 1191, 1161, 1159, 1148, 1143, 1114, 1072, 1048, 1031, 1022, 1017, 1014, 1012, 991, 963, 943, 935, 920, 914, 894, 878, 873, 859, 852, 841, 799, 794, 658, 643, 622, 621, 582, 533, 476, 435, 433, 391, 383, 373, 358, 314, 264, 223, 146, 130, 89, 74, 49, 43, 32, 26, 21]}, "positions_Å": "O133 2.08 1.32 14.27; H136 2.18 1.67 15.18; Ru151 2.55 2.03 17.77; C152 2.05 3.63 19.19; C153 0.96 2.72 19.18; C154 0.36 2.38 17.95; C155 0.80 2.97 16.74; C156 1.87 3.91 16.78; C157 2.47 4.26 18.00; H158 2.55 3.85 20.13; H159 0.65 2.23 20.09; H160 -0.43 1.63 17.92; H161 0.30 2.73 15.81; H162 2.24 4.33 15.85; H163 3.30 4.95 18.01; C164 4.25 0.04 16.00; C165 3.11 -0.77 16.62; C166 2.69 -0.13 17.92; C167 3.65 0.51 18.77; C168 4.53 1.40 18.08; C169 4.33 1.41 16.66; H170 5.21 -0.47 16.15; H171 4.13 0.13 14.92; H172 2.24 -0.79 15.95; H173 3.41 -1.81 16.77; H174 1.87 -0.63 18.43; H175 3.63 0.46 19.85; H176 5.23 2.04 18.61; H177 4.87 2.19 16.12"}, "reactions": [{"sort": "addition of the face's O–H to its chd ligand and its Ru", "equation": "O–H* + Ru(C₆H₆)(chd) → O–Ru(C₆H₆)(chd·H)*", "reacting_bonds": {"where_the_path's_search_began": "at an OH bonded to one Si, with that group's own hydrogen", "bonds_to_form": ["H138–C166", "Ru151–O135"], "bonds_to_break": ["O135–H138"], "bonds_free_to_break_or_stay": ["Ru151–C166"]}, "outcome": "Two saddles were found on the path.", "doubts": ["Some of these results are doubtful; see the notes after them."], "values": [{"quantity": "barrier, from the bound molecule to the highest saddle", "eV": {"r²SCAN+rVV10": 0.81, "HSE06-D3(BJ)": 0.82, "optB88-vdW": 0.73, "rev-vdW-DF2": 0.78, "ωB97M-V": 0.83}, "agreement": "The slab's 5 methods with dispersion span 0.10 eV, or 12% of r²SCAN+rVV10's value."}, {"quantity": "energy of the highest saddle, from the reactants apart", "eV": {"r²SCAN+rVV10": 0.03, "HSE06-D3(BJ)": 0.03, "optB88-vdW": -0.13, "rev-vdW-DF2": 0.16, "ωB97M-V": -0.04}, "agreement": "The slab's 5 methods with dispersion disagree on the sign, and span 0.29 eV."}, {"quantity": "reaction energy with all the products on the surface, from the reactants apart", "eV": {"r²SCAN+rVV10": -0.21, "HSE06-D3(BJ)": -0.16, "optB88-vdW": -0.35, "rev-vdW-DF2": -0.02, "ωB97M-V": -0.3}, "agreement": "The slab's 5 methods with dispersion agree on the sign, and span 0.33 eV, or 157% of r²SCAN+rVV10's value."}], "states": [{"state": "the path's start", "is": "a minimum", "energy_eV": -0.71, "lengths_Å": {"H138–C166": 2.11, "Ru151–O135": 3.61, "O135–H138": 0.98, "Ru151–C166": 2.21}, "bonded_neighbours_Å": {"O135": "H138 0.98, Si87 1.63", "H138": "O135 0.98", "Ru151": "10 C at 2.12 to 2.28", "C166": "H174 1.09, C167 1.44, C165 1.53, Ru151 2.21"}, "bader_charges_e": {"O135": -1.5, "H138": 0.63, "Ru151": 0.66, "C166": -0.18, "sum over the atoms from the gas": 0.06}, "gap_eV": {"r²SCAN+rVV10": 3.5, "HSE06-D3(BJ)": 3.67}, "dipole_e_Å": -0.57}, {"state": "saddle 1", "is": "a saddle", "energy_eV": -0.13, "lengths_Å": {"H138–C166": 1.37, "Ru151–O135": 3.25, "O135–H138": 1.42, "Ru151–C166": 2.29}, "angles_deg": {"O135–H138–C166": 145, "Ru151–C166–H138": 64, "H138–O135–Ru151": 27, "C166–Ru151–O135": 54}, "imaginary_wavenumber_per_cm": 1025, "bonded_neighbours_Å": {"O135": "Si87 1.60", "H138": "C166 1.37", "Ru151": "10 C at 2.09 to 2.29", "C166": "H174 1.09, H138 1.37, C167 1.47, C165 1.53, Ru151 2.29"}, "bader_charges_e": {"O135": -1.52, "H138": 0.33, "Ru151": 0.75, "C166": -0.2, "sum over the atoms from the gas": 0.47}, "gap_eV": {"r²SCAN+rVV10": 3.46, "HSE06-D3(BJ)": 4.47}, "dipole_e_Å": 0.08}, {"state": "intermediate 1", "is": "a minimum", "energy_eV": -0.25, "lengths_Å": {"H138–C166": 1.21, "Ru151–O135": 3.45, "O135–H138": 1.96, "Ru151–C166": 2.33}, "other_bonds_since_the_reactants": "H138–Ru151 formed"}, {"state": "saddle 2", "is": "a saddle", "energy_eV": 0.03, "lengths_Å": {"H138–C166": 1.11, "Ru151–O135": 3.07, "O135–H138": 2.08, "Ru151–C166": 2.74}, "angles_deg": {"O135–H138–C166": 163, "Ru151–C166–H138": 65, "H138–O135–Ru151": 54, "C166–Ru151–O135": 66}, "imaginary_wavenumber_per_cm": 100, "bonded_neighbours_Å": {"O135": "Si87 1.58", "H138": "C166 1.11", "Ru151": "9 C at 2.10 to 2.28", "C166": "H174 1.09, H138 1.11, C167 1.51, C165 1.53"}, "bader_charges_e": {"O135": -1.58, "H138": 0.08, "Ru151": 0.83, "C166": -0.01, "sum over the atoms from the gas": 0.82}, "gap_eV": {"r²SCAN+rVV10": 2.17, "HSE06-D3(BJ)": 3.35}, "dipole_e_Å": 0.39}, {"state": "the path's end", "is": "a minimum", "energy_eV": -0.21, "lengths_Å": {"H138–C166": 1.09, "Ru151–O135": 2.35, "O135–H138": 2.58, "Ru151–C166": 3.15}, "bonded_neighbours_Å": {"O135": "Si87 1.60, Ru151 2.35", "H138": "C166 1.09", "Ru151": "9 C at 2.11 to 2.29, O135 2.35", "C166": "H138 1.09, H174 1.10, C167 1.51, C165 1.53"}, "bader_charges_e": {"O135": -1.55, "H138": 0.04, "Ru151": 0.89, "C166": 0.07, "sum over the atoms from the gas": 0.78}, "gap_eV": {"r²SCAN+rVV10": 2.77, "HSE06-D3(BJ)": 3.85}, "dipole_e_Å": -0.05}], "vibrations_at_its_top": {"method": "r²SCAN+rVV10, harmonic, with imaginary wavenumbers written as negative", "moving_atoms": "C12H15ORu", "zero_point_energy_less_the_reactants_eV": 0.05, "wavenumbers_per_cm": [3238, 3205, 3197, 3189, 3168, 3157, 3153, 3137, 3122, 3118, 3060, 3033, 3013, 2987, 2811, 1543, 1512, 1494, 1482, 1465, 1464, 1456, 1434, 1428, 1403, 1366, 1347, 1346, 1336, 1319, 1278, 1199, 1175, 1165, 1160, 1153, 1133, 1119, 1061, 1048, 1040, 1027, 1020, 1009, 991, 983, 974, 962, 956, 954, 926, 922, 894, 873, 860, 847, 824, 819, 818, 732, 648, 634, 621, 612, 518, 481, 459, 439, 426, 402, 394, 343, 329, 303, 278, 255, 214, 133, 122, 88, 76, 65, 59, 38, 30, 15, -141]}, "positions_Å": {"saddle 2": "Si87 8.14 5.95 13.09; O135 8.67 5.10 14.31; H138 8.71 6.57 15.80; Ru151 9.35 4.67 17.28; C152 10.11 3.20 18.56; C153 11.17 4.07 18.15; C154 11.51 4.18 16.77; C155 10.68 3.53 15.85; C156 9.62 2.68 16.25; C157 9.36 2.47 17.60; H158 9.86 3.13 19.62; H159 11.72 4.63 18.89; H160 12.32 4.81 16.43; H161 10.80 3.72 14.79; H162 8.99 2.22 15.50; H163 8.54 1.83 17.91; C164 6.58 5.66 17.18; C165 6.95 7.10 16.87; C166 8.46 7.20 16.68; C167 9.20 6.72 17.90; C168 8.51 5.89 18.82; C169 7.48 5.09 18.26; H170 5.54 5.57 17.50; H171 6.65 5.06 16.26; H172 6.44 7.46 15.98; H173 6.65 7.74 17.71; H174 8.80 8.20 16.39; H175 10.08 7.26 18.23; H176 8.90 5.71 19.82; H177 7.07 4.30 18.87", "the path's end": "Si87 8.11 5.97 13.15; O135 8.57 5.17 14.46; H138 8.22 7.52 15.47; Ru151 9.11 4.73 16.70; C152 9.84 3.49 18.28; C153 10.85 4.40 17.86; C154 11.36 4.35 16.53; C155 10.70 3.51 15.63; C156 9.65 2.63 16.03; C157 9.25 2.59 17.37; H158 9.48 3.53 19.31; H159 11.26 5.11 18.57; H160 12.17 4.98 16.21; H161 10.92 3.56 14.57; H162 9.16 2.01 15.31; H163 8.45 1.93 17.68; C164 6.25 5.79 16.67; C165 6.47 7.30 16.74; C166 7.94 7.64 16.51; C167 8.83 6.81 17.41; C168 8.22 5.85 18.25; C169 7.18 5.09 17.62; H170 5.22 5.53 16.90; H171 6.44 5.43 15.65; H172 5.85 7.82 16.01; H173 6.17 7.64 17.73; H174 8.12 8.70 16.74; H175 9.75 7.28 17.76; H176 8.61 5.60 19.23; H177 6.79 4.24 18.17"}, "notes_on_the_results": {"doubts": ["At saddle 2 none of the step's own bonds is clearly forming or breaking: each is either well beyond a bond's length or little changed by the unstable mode, in which H138 moves most. So it's either a very loose saddle or that of another motion on the way, such as a group's turning. Values that rest on it are this path's, and a better path may lie lower."]}}, {"sort": "addition of the face's O–H to its C₆H₆ ligand and its Ru", "equation": "O–H* + Ru(C₆H₆)(chd) → O–Ru(chd)(C₆H₆·H)*", "reacting_bonds": {"where_the_path's_search_began": "at an OH bonded to one Si, with that group's own hydrogen", "bonds_to_form": ["H136–C155", "Ru151–O133"], "bonds_to_break": ["O133–H136"], "bonds_free_to_break_or_stay": ["Ru151–C155"]}, "outcome": "One saddle was found on the path.", "values": [{"quantity": "barrier, from the bound molecule to the highest saddle", "eV": {"r²SCAN+rVV10": 1.57, "HSE06-D3(BJ)": 1.68, "optB88-vdW": 1.41, "rev-vdW-DF2": 1.43, "ωB97M-V": 1.85}, "agreement": "The slab's 5 methods with dispersion span 0.44 eV, or 28% of r²SCAN+rVV10's value."}, {"quantity": "energy of the highest saddle, from the reactants apart", "eV": {"r²SCAN+rVV10": 0.8, "HSE06-D3(BJ)": 0.89, "optB88-vdW": 0.55, "rev-vdW-DF2": 0.81, "ωB97M-V": 0.98}, "agreement": "The slab's 5 methods with dispersion agree on the sign, and span 0.43 eV, or 54% of r²SCAN+rVV10's value."}, {"quantity": "reaction energy with all the products on the surface, from the reactants apart", "eV": {"r²SCAN+rVV10": 0.26, "HSE06-D3(BJ)": 0.39, "optB88-vdW": 0.06, "rev-vdW-DF2": 0.39, "ωB97M-V": 0.27}, "agreement": "The slab's 5 methods with dispersion agree on the sign, and span 0.33 eV, or 127% of r²SCAN+rVV10's value."}], "states": [{"state": "the saddle", "is": "a saddle", "energy_eV": 0.8, "lengths_Å": {"H136–C155": 1.14, "Ru151–O133": 3.47, "O133–H136": 1.86, "Ru151–C155": 2.45}, "angles_deg": {"O133–H136–C155": 158, "Ru151–C155–H136": 80, "H136–O133–Ru151": 45, "C155–Ru151–O133": 57}, "imaginary_wavenumber_per_cm": 110, "bonded_neighbours_Å": {"O133": "Si85 1.58", "H136": "C155 1.14", "Ru151": "10 C at 2.12 to 2.45", "C155": "H161 1.10, H136 1.14, C154 1.49, C156 1.49, Ru151 2.45"}, "bader_charges_e": {"O133": -1.57, "H136": 0.18, "Ru151": 0.78, "C155": -0.07, "sum over the atoms from the gas": 0.7}, "gap_eV": {"r²SCAN+rVV10": 1.87, "HSE06-D3(BJ)": 2.83}, "dipole_e_Å": 0.55}, {"state": "the path's end", "is": "a minimum", "energy_eV": 0.26, "lengths_Å": {"H136–C155": 1.08, "Ru151–O133": 2.32, "O133–H136": 3.1, "Ru151–C155": 2.84}, "bonded_neighbours_Å": {"O133": "Si85 1.60, Ru151 2.32", "H136": "C155 1.08", "Ru151": "9 C at 2.12 to 2.39, O133 2.32", "C155": "H136 1.08, H161 1.10, C154 1.50, C156 1.51"}, "bader_charges_e": {"O133": -1.53, "H136": 0.01, "Ru151": 0.9, "C155": 0.11, "sum over the atoms from the gas": 0.79}, "gap_eV": {"r²SCAN+rVV10": 3.13, "HSE06-D3(BJ)": 4.19}, "dipole_e_Å": 0.04}]}, {"sort": "addition of the face's N–H to its chd ligand and its Ru", "equation": "N–H* + Ru(C₆H₆)(chd) → N–Ru(C₆H₆)(chd·H)*", "reacting_bonds": {"where_the_path's_search_began": "at an NH bonded to two Si, with that group's own hydrogen", "bonds_to_form": ["H127–C166", "Ru151–N103"], "bonds_to_break": ["N103–H127"], "bonds_free_to_break_or_stay": ["Ru151–C166"]}, "outcome": "Two saddles were found on the path. Another proposed path has a saddle 0.27 eV lower in r²SCAN+rVV10, but was passed over, as its product was poorer or its other stages higher or not found.", "doubts": ["Some of these results are doubtful; see the notes after them."], "values": [{"quantity": "barrier, from the bound molecule to the highest saddle", "eV": {"r²SCAN+rVV10": 3.0, "HSE06-D3(BJ)": 2.78, "optB88-vdW": 3.12, "rev-vdW-DF2": 3.46, "ωB97M-V": 2.94}, "agreement": "The slab's 5 methods with dispersion span 0.68 eV, or 23% of r²SCAN+rVV10's value."}, {"quantity": "energy of the highest saddle, from the reactants apart", "eV": {"r²SCAN+rVV10": 2.23, "HSE06-D3(BJ)": 1.99, "optB88-vdW": 2.26, "rev-vdW-DF2": 2.84, "ωB97M-V": 2.06}, "agreement": "The slab's 5 methods with dispersion agree on the sign, and span 0.85 eV, or 38% of r²SCAN+rVV10's value."}, {"quantity": "reaction energy with all the products on the surface, from the reactants apart", "eV": {"r²SCAN+rVV10": 2.12, "HSE06-D3(BJ)": 1.83, "optB88-vdW": 2.14, "rev-vdW-DF2": 2.69, "ωB97M-V": 1.97}, "agreement": "The slab's 5 methods with dispersion agree on the sign, and span 0.86 eV, or 41% of r²SCAN+rVV10's value."}], "notes": ["Where two minima follow each other on the path, the saddle between them wasn't located. They can differ in conformation or in bonding."], "states": [{"state": "saddle 2", "is": "a saddle", "energy_eV": 2.23, "lengths_Å": {"H127–C166": 1.09, "Ru151–N103": 2.48, "N103–H127": 7.31, "Ru151–C166": 4.61}, "angles_deg": {"N103–H127–C166": 48, "Ru151–C166–H127": 138, "H127–N103–Ru151": 35, "C166–Ru151–N103": 137}, "imaginary_wavenumber_per_cm": 41, "bonded_neighbours_Å": {"N103": "Si93 1.67, Si67 1.70, Ru151 2.48", "H127": "C166 1.09", "Ru151": "C169 2.06, C154 2.37, O141 2.22, N103 2.48", "C166": "H127 1.09, H174 1.10, C167 1.50, C165 1.52"}, "bader_charges_e": {"N103": -2.25, "H127": 0.0, "Ru151": 0.86, "C166": 0.06, "sum over the atoms from the gas": 0.77}, "moments_muB": {"cell": 2.0, "Ru151": 1.86}, "gap_eV": {"r²SCAN+rVV10": 1.5, "HSE06-D3(BJ)": 2.82}, "dipole_e_Å": -0.47, "other_bonds_since_the_reactants": "O141–Ru151 formed, and Ru151–C152, Ru151–C153, Ru151–C156, Ru151–C157, Ru151–C167 and Ru151–C168 parted"}, {"state": "the path's end", "is": "a minimum", "energy_eV": 2.12, "lengths_Å": {"H127–C166": 1.09, "Ru151–N103": 2.45, "N103–H127": 7.13, "Ru151–C166": 4.53}, "bonded_neighbours_Å": {"N103": "Si93 1.68, Si67 1.70, Ru151 2.45", "H127": "C166 1.09", "Ru151": "H160 1.90, C169 2.09, C154 2.32, O141 2.13, N103 2.45", "C166": "H127 1.09, H174 1.10, C167 1.50, C165 1.52"}, "bader_charges_e": {"N103": -2.25, "H127": 0.0, "Ru151": 0.86, "C166": 0.06, "sum over the atoms from the gas": 0.74}, "moments_muB": {"cell": 2.0, "Ru151": 1.84}, "gap_eV": {"r²SCAN+rVV10": 1.35, "HSE06-D3(BJ)": 2.84}, "dipole_e_Å": -0.55, "other_bonds_since_the_reactants": "O141–Ru151 and Ru151–H160 formed, and Ru151–C152, Ru151–C153, Ru151–C155, Ru151–C156, Ru151–C157, Ru151–C167 and Ru151–C168 parted"}], "notes_on_the_results": {"doubts": ["Its path passes through a reacted state 2.3 eV below its product in r²SCAN+rVV10, in which the new bonds aren't yet those of the equation. The reaction may stop there, and that earlier step has no rate of its own here.", "Intermediate 2 lies 2.23 eV above intermediate 1. No path up to it was converged, so a higher saddle may lie there.", "By intermediate 1, O133–H136 parted too. The energies include that.", "The total spin changes between intermediate 1 and intermediate 2. The crossing between the spin states wasn't calculated, and may lie higher or slow the step.", "At saddle 2 none of the step's own bonds is clearly forming or breaking: each is either well beyond a bond's length or little changed by the unstable mode, in which Ru151 moves most. So it's either a very loose saddle or that of another motion on the way, such as a group's turning. Values that rest on it are this path's, and a better path may lie lower."]}}, {"sort": "addition of the face's N–H to its C₆H₆ ligand and its Ru", "equation": "N–H* + Ru(C₆H₆)(chd) → N–Ru(chd)(C₆H₆·H)*", "reacting_bonds": {"where_the_path's_search_began": "at an NH bonded to two Si, with that group's own hydrogen", "bonds_to_form": ["H127–C152", "Ru151–N103"], "bonds_to_break": ["N103–H127"], "bonds_free_to_break_or_stay": ["Ru151–C152"]}, "outcome": "Two saddles were found on the path.", "doubts": ["Some of these results are doubtful; see the notes after them."], "values": [{"quantity": "barrier, from the bound molecule to the highest saddle", "eV": {"r²SCAN+rVV10": 3.31, "HSE06-D3(BJ)": 3.12, "optB88-vdW": 3.09, "rev-vdW-DF2": 3.34, "ωB97M-V": 3.44}, "agreement": "The slab's 5 methods with dispersion span 0.35 eV, or 11% of r²SCAN+rVV10's value."}, {"quantity": "energy of the highest saddle, from the reactants apart", "eV": {"r²SCAN+rVV10": 2.54, "HSE06-D3(BJ)": 2.33, "optB88-vdW": 2.23, "rev-vdW-DF2": 2.72, "ωB97M-V": 2.57}, "agreement": "The slab's 5 methods with dispersion agree on the sign, and span 0.49 eV, or 19% of r²SCAN+rVV10's value."}, {"quantity": "reaction energy with all the products on the surface, from the reactants apart", "eV": {"r²SCAN+rVV10": 2.38, "HSE06-D3(BJ)": 2.32, "optB88-vdW": 2.09, "rev-vdW-DF2": 2.57, "ωB97M-V": 2.32}, "agreement": "The slab's 5 methods with dispersion agree on the sign, and span 0.48 eV, or 20% of r²SCAN+rVV10's value."}], "notes": ["Where two minima follow each other on the path, the saddle between them wasn't located. They can differ in conformation or in bonding."], "states": [{"state": "saddle 2", "is": "a saddle", "energy_eV": 2.54, "lengths_Å": {"H127–C152": 1.1, "Ru151–N103": 2.51, "N103–H127": 5.25, "Ru151–C152": 4.69}, "angles_deg": {"N103–H127–C152": 77, "Ru151–C152–H127": 120, "H127–N103–Ru151": 78, "C152–Ru151–N103": 85}, "imaginary_wavenumber_per_cm": 45, "bonded_neighbours_Å": {"N103": "H136 1.03, Si93 1.73, Si67 1.75", "H127": "C152 1.10", "Ru151": "O133 1.97, C166 2.08, C155 2.10, C167 2.13", "C152": "H127 1.10, H158 1.10, C153 1.49, C157 1.49"}, "bader_charges_e": {"N103": -2.0, "H127": -0.01, "Ru151": 0.86, "C152": 0.06, "sum over the atoms from the gas": 0.63}, "gap_eV": {"r²SCAN+rVV10": 1.59, "HSE06-D3(BJ)": 3.0}, "dipole_e_Å": -0.95, "other_bonds_since_the_reactants": "N103–H136 and O133–Ru151 formed, and O133–H136, Ru151–C153, Ru151–C154, Ru151–C156, Ru151–C157, Ru151–C168 and Ru151–C169 parted"}, {"state": "the path's end", "is": "a minimum", "energy_eV": 2.38, "lengths_Å": {"H127–C152": 1.1, "Ru151–N103": 2.33, "N103–H127": 5.27, "Ru151–C152": 4.92}, "bonded_neighbours_Å": {"N103": "H136 1.02, Si93 1.73, Si67 1.75, Ru151 2.33", "H127": "C152 1.10", "Ru151": "O133 2.04, O147 2.34, C167 2.13, C155 2.14, C166 2.14, N103 2.33", "C152": "H127 1.10, H158 1.10, C153 1.49, C157 1.50"}, "bader_charges_e": {"N103": -1.99, "H127": -0.01, "Ru151": 0.84, "C152": 0.06, "sum over the atoms from the gas": 0.58}, "gap_eV": {"r²SCAN+rVV10": 1.99, "HSE06-D3(BJ)": 3.2}, "dipole_e_Å": -1.13, "other_bonds_since_the_reactants": "N103–H136, O133–Ru151 and O147–Ru151 formed, and O133–H136, Ru151–C153, Ru151–C154, Ru151–C156, Ru151–C157, Ru151–C168 and Ru151–C169 parted"}], "notes_on_the_results": {"doubts": ["Its path passes through a reacted state 2.3 eV below its product in r²SCAN+rVV10, in which the new bonds aren't yet those of the equation. The reaction may stop there, and that earlier step has no rate of its own here.", "By intermediate 2, O133–H136 parted too. The energies include that.", "Another proposed path, which might be lower, came to nothing in DFT. The path has a hump, at which no saddle was found.", "At saddle 2 none of the step's own bonds is clearly forming or breaking: each is either well beyond a bond's length or little changed by the unstable mode, in which H161 moves most. So it's either a very loose saddle or that of another motion on the way, such as a group's turning. Values that rest on it are this path's, and a better path may lie lower.", "The single point of saddle 2 has a force of 0.28 eV/Å, where the run that made its structure had 0.02."]}}, {"sort": "loss of its chd to the gas", "equation": "Ru(C₆H₆)(chd) → Ru(C₆H₆)* + chd", "reacting_bonds": {"where_the_path's_search_began": "at an OH bonded to one Si", "bonds_to_form": ["Ru151–O133"], "bonds_to_break": ["Ru151–C166", "Ru151–C167", "Ru151–C168", "Ru151–C169"]}, "outcome": "Two saddles were found on the path. DFT relaxed another start at this site to a minimum with the by-product still adsorbed, and that gives the products on the surface. No way to it was joined.", "doubts": ["Some of these results are doubtful; see the notes after them."], "values": [{"quantity": "barrier, from the bound molecule to the highest saddle", "eV": {"r²SCAN+rVV10": 3.72, "HSE06-D3(BJ)": 3.62, "optB88-vdW": 3.48, "rev-vdW-DF2": 3.6}, "agreement": "The slab's 4 methods with dispersion span 0.24 eV, or 6% of r²SCAN+rVV10's value."}, {"quantity": "energy of the highest saddle, from the reactants apart", "eV": {"r²SCAN+rVV10": 2.95, "HSE06-D3(BJ)": 2.83, "optB88-vdW": 2.62, "rev-vdW-DF2": 2.98}, "agreement": "The slab's 4 methods with dispersion agree on the sign, and span 0.36 eV, or 12% of r²SCAN+rVV10's value."}, {"quantity": "reaction energy with all the products on the surface, from the reactants apart", "eV": {"r²SCAN+rVV10": 2.37, "HSE06-D3(BJ)": 2.18, "optB88-vdW": 2.03, "rev-vdW-DF2": 2.37}, "agreement": "The slab's 4 methods with dispersion agree on the sign, and span 0.34 eV, or 14% of r²SCAN+rVV10's value."}, {"quantity": "reaction energy with the by-product in the gas, from the reactants apart", "eV": {"r²SCAN+rVV10": 2.88, "HSE06-D3(BJ)": 2.75, "optB88-vdW": 2.65, "rev-vdW-DF2": 2.82}, "agreement": "The slab's 4 methods with dispersion agree on the sign, and span 0.23 eV, or 8% of r²SCAN+rVV10's value."}, {"quantity": "desorption energy of the by-product, which includes the surface's relaxation afterwards, with no barrier searched for", "eV": {"r²SCAN+rVV10": 0.52, "HSE06-D3(BJ)": 0.56, "optB88-vdW": 0.63, "rev-vdW-DF2": 0.45}, "agreement": "The slab's 4 methods with dispersion agree on the sign, and span 0.18 eV, or 35% of r²SCAN+rVV10's value."}], "notes": ["Where two minima follow each other on the path, the saddle between them wasn't located. They can differ in conformation or in bonding."], "states": [{"state": "saddle 2", "is": "a saddle", "energy_eV": 2.95, "lengths_Å": {"Ru151–O133": 2.14, "Ru151–C166": 3.06, "Ru151–C167": 3.55, "Ru151–C168": 4.86, "Ru151–C169": 5.44}, "angles_deg": {"C166–Ru151–O133": 76, "C167–Ru151–O133": 66, "C168–Ru151–O133": 74, "C169–Ru151–O133": 86}, "imaginary_wavenumber_per_cm": 63, "bonded_neighbours_Å": {"O133": "H136 1.00, Si85 1.69, Ru151 2.14", "Ru151": "C157 2.10, C152 2.16, C153 2.17, C154 2.23, C156 2.25, C155 2.45, O133 2.14, Si85 2.63", "C166": "H174 1.09, C167 1.34, C165 1.50", "C167": "H175 1.09, C166 1.34, C168 1.45", "C168": "H176 1.08, C169 1.34, C167 1.45", "C169": "H177 1.08, C168 1.34, C164 1.50"}, "bader_charges_e": {"O133": -1.47, "Ru151": 0.43, "C166": -0.06, "C167": -0.02, "C168": -0.02, "C169": -0.04}, "gap_eV": {"r²SCAN+rVV10": 1.16, "HSE06-D3(BJ)": 2.18}, "dipole_e_Å": -0.82, "other_bonds_since_the_reactants": "Si85–Ru151 formed"}, {"state": "the surface after the step", "is": "a minimum", "lengths_Å": {"Ru151–O133": 2.15}, "bonded_neighbours_Å": {"O133": "H136 0.97, Si85 1.74, Ru151 2.15", "Ru151": "C156 2.15, C152 2.16, C157 2.16, C153 2.17, C155 2.35, C154 2.36, O133 2.15, N94 2.36, Si85 2.40"}, "bader_charges_e": {"O133": -1.41, "Ru151": 0.33}, "gap_eV": {"r²SCAN+rVV10": 2.18, "HSE06-D3(BJ)": 2.67}, "band_edges_from_the_vacuum_eV": {"r²SCAN+rVV10": {"highest_filled": -4.03, "lowest_empty": -1.85}, "HSE06-D3(BJ)": {"highest_filled": -4.52, "lowest_empty": -1.85}}, "dipole_e_Å": -0.94, "other_bonds_since_the_reactants": "Si85–Ru151 and N94–Ru151 formed"}, {"state": "the products together on the surface", "bonded_neighbours_Å": {"O133": "H136 0.97, Si85 1.73, Ru151 2.15", "Ru151": "O133 2.15, C156 2.15, C152 2.16, C153 2.16, C157 2.16, C155 2.34, C154 2.35, N94 2.35, Si85 2.42", "C166": "H174 1.09, C167 1.34, C165 1.50", "C167": "H175 1.08, C166 1.34, C168 1.46", "C168": "H176 1.08, C169 1.34, C167 1.46", "C169": "H177 1.09, C168 1.34, C164 1.50"}, "bader_charges_e": {"O133": -1.42, "Ru151": 0.35, "C166": -0.04, "C167": -0.03, "C168": -0.05, "C169": -0.05}, "gap_eV": {"r²SCAN+rVV10": 2.03, "HSE06-D3(BJ)": 2.6}, "dipole_e_Å": -0.87}], "notes_on_the_results": {"doubts": ["Ru151–C167 parted between intermediate 1 and intermediate 2, where no saddle was located, so the saddles given are those of other parts of the step.", "Intermediate 2 lies 1.78 eV above intermediate 1. No path up to it was converged, so a higher saddle may lie there.", "At saddle 2 none of the step's own bonds is clearly forming or breaking: each is either well beyond a bond's length or little changed by the unstable mode, in which H162 moves most. So it's either a very loose saddle or that of another motion on the way, such as a group's turning. Values that rest on it are this path's, and a better path may lie lower.", "The single point of saddle 1 has a force of 0.21 eV/Å, where the run that made its structure had 0.02.", "The single point of saddle 2 has a force of 0.21 eV/Å, where the run that made its structure had 0.02."]}}], "rates": {"about": "Rates are by transition-state theory, from each named method's energies on r²SCAN+rVV10's structures, with a value for each temperature. The spread is the range of the methods' logarithms. rev-vdW-DF2 and optB88-vdW are close kin, so their agreement shows little. Gases are ideal, with their translation, rigid rotation, symmetry number and spin. Calculated vibrations are r²SCAN+rVV10's harmonic ones, of the whole molecule and of the surface's light atoms that it engages. A small imaginary one counts as real, and any under 50 cm⁻¹ is raised to that. Estimated vibrations come from a rule of ours, which turns a gas's rigid motions into soft vibrations and is fitted to calculated ones, so their prefactors are only typical ones. On 919 calculated states, most of them outside that fit, it misses the free energy's thermal part by 12% on average (about 13-fold in a rate at 280 °C), and by far more with bulky ligands, so it's shifted to match a like calculated state where there is one. Every site is taken to cover 0.2 nm², to match the calculated one, to ignore its neighbours and to trap each molecule that strikes it while it's empty. Desorption follows from that by detailed balance. “At once” marks a constant over kT/h, about 10¹³ s⁻¹, where this theory fails and no spread is given. A reaction's rate is how fast an unreacted site is converted for good, if that were its only reaction. A product can fall back until its by-product leaves, or until a further step uses it up, which is assumed to take a second. Only the time that a site spends unreacted is counted, so a rate can exceed that step's. The rate includes the wait for a molecule, so it can't exceed the collisions, and methods that all reach that limit may still differ on the barrier. Tunnelling, other conformers and a weakly bound molecule's free gliding are left out, so the spread isn't the whole error. These are single steps on an ideal face, and not rates of growth.", "celsius": [150, 250, 350, 450], "gas_pressure_Pa": 10, "log10_collisions_with_a_site_per_second": [4.2, 4.2, 4.1, 4.1], "the_whole_molecule": {"vibrations": "calculated", "entropy_of_adsorption_J_per_mol_K_at_250_C_and_1_bar": -194, "desorption": {"log10_prefactor_per_second_at_250_C": 18.1, "arrhenius_activation_energy_eV_at_250_C": {"r²SCAN+rVV10": 0.65, "optB88-vdW": 0.74, "HSE06-D3(BJ)": 0.67, "ωB97M-V": 0.75}, "log10_rate_constant_per_second": {"r²SCAN+rVV10": [10.3, 11.8, 12.8, "at once"], "rev-vdW-DF2": [12.1, "at once", "at once", "at once"], "optB88-vdW": [9.3, 11.0, 12.1, 12.9], "HSE06-D3(BJ)": [10.1, 11.7, 12.7, "at once"], "ωB97M-V": [9.1, 10.9, 12.0, 12.8], "spread": [3.0, null, null, null]}}, "log10_share_of_sites_taken_if_it_did_not_react": {"r²SCAN+rVV10": [-6.1, -7.7, -8.7, -9.4], "rev-vdW-DF2": [-7.9, -9.1, -9.9, -10.5], "optB88-vdW": [-5.1, -6.8, -8.0, -8.8], "HSE06-D3(BJ)": [-5.9, -7.5, -8.6, -9.3], "ωB97M-V": [-4.9, -6.7, -7.9, -8.7], "spread": [3.0, 2.4, 2.0, 1.8]}}, "reactions": [{"equation": "O–H* + Ru(C₆H₆)(chd) → O–Ru(C₆H₆)(chd·H)*", "note": "By r²SCAN+rVV10 at 150 °C its product mostly falls back, so its rate rests on the assumed further step, and would be higher if that is quicker.", "vibrations": "calculated", "over_its_transition_state_from_the_bound_molecule": {"log10_prefactor_per_second_at_250_C": 12.6, "arrhenius_activation_energy_eV_at_250_C": {"r²SCAN+rVV10": 0.81, "rev-vdW-DF2": 0.78, "optB88-vdW": 0.73, "HSE06-D3(BJ)": 0.82, "ωB97M-V": 0.84}, "log10_rate_constant_per_second": {"r²SCAN+rVV10": [2.9, 4.7, 6.0, 6.9], "rev-vdW-DF2": [3.2, 5.0, 6.2, 7.1], "optB88-vdW": [3.8, 5.5, 6.6, 7.4], "HSE06-D3(BJ)": [2.7, 4.6, 5.9, 6.8], "ωB97M-V": [2.6, 4.5, 5.8, 6.7], "spread": [1.2, 1.0, 0.8, 0.7]}}, "log10_reverse_rate_constant_per_second": {"r²SCAN+rVV10": [10.9, 11.4, 11.7, 12.0], "rev-vdW-DF2": [11.8, 12.1, 12.3, 12.5], "optB88-vdW": [11.3, 11.7, 12.0, 12.2], "HSE06-D3(BJ)": [11.6, 12.0, 12.2, 12.4], "ωB97M-V": [10.8, 11.3, 11.6, 11.9], "spread": [1.0, 0.8, 0.7, 0.6]}, "log10_rate_of_first_reaching_its_product_per_site_per_second": {"r²SCAN+rVV10": [-3.3, -3.0, -2.7, -2.6], "rev-vdW-DF2": [-4.7, -4.1, -3.7, -3.4], "optB88-vdW": [-1.3, -1.3, -1.4, -1.4], "HSE06-D3(BJ)": [-3.2, -2.9, -2.7, -2.5], "ωB97M-V": [-2.3, -2.2, -2.1, -2.0], "spread": [3.4, 2.8, 2.3, 2.0]}, "log10_rate_per_site_per_second_if_it_were_the_only_reaction": {"r²SCAN+rVV10": [-14.2, -14.4, -14.5, -14.5], "rev-vdW-DF2": [-16.5, -16.3, -16.1, -15.9], "optB88-vdW": [-12.6, -13.1, -13.4, -13.6], "HSE06-D3(BJ)": [-14.9, -14.9, -14.9, -14.9], "ωB97M-V": [-13.1, -13.5, -13.7, -13.9], "spread": [3.9, 3.2, 2.7, 2.3]}}, {"equation": "O–H* + Ru(C₆H₆)(chd) → O–Ru(chd)(C₆H₆·H)*", "note": "By r²SCAN+rVV10 at 150 °C its product mostly falls back, so its rate rests on the assumed further step, and would be higher if that is quicker.", "vibrations": "calculated and estimated", "over_its_transition_state_from_the_bound_molecule": {"log10_prefactor_per_second_at_250_C": 12.5, "log10_rate_constant_per_second": {"r²SCAN+rVV10": [-6.2, -2.7, -0.2, 1.5], "rev-vdW-DF2": [-4.6, -1.3, 0.9, 2.5], "optB88-vdW": [-4.3, -1.1, 1.1, 2.7], "HSE06-D3(BJ)": [-7.5, -3.7, -1.1, 0.8], "ωB97M-V": [-9.6, -5.4, -2.5, -0.4], "spread": [5.3, 4.3, 3.6, 3.1]}}, "log10_rate_per_site_per_second_if_it_were_the_only_reaction": {"r²SCAN+rVV10": [-19.8, -18.9, -18.3, -17.8], "rev-vdW-DF2": [-21.3, -20.2, -19.3, -18.7], "optB88-vdW": [-17.4, -17.0, -16.6, -16.4], "HSE06-D3(BJ)": [-21.3, -20.2, -19.3, -18.7], "ωB97M-V": [-19.9, -19.0, -18.4, -17.9], "spread": [3.9, 3.2, 2.7, 2.3]}}, {"equation": "N–H* + Ru(C₆H₆)(chd) → N–Ru(C₆H₆)(chd·H)*", "note": "By r²SCAN+rVV10 at 150 °C its product mostly falls back, so its rate rests on the assumed further step, and would be higher if that is quicker.", "vibrations": "calculated and estimated", "over_its_transition_state_from_the_bound_molecule": {"log10_prefactor_per_second_at_250_C": 13.0, "log10_rate_constant_per_second": {"r²SCAN+rVV10": [-22.8, -16.0, -11.3, -8.0], "rev-vdW-DF2": [-28.2, -20.3, -15.0, -11.1], "optB88-vdW": [-24.2, -17.1, -12.3, -8.8], "HSE06-D3(BJ)": [-20.2, -13.8, -9.5, -6.4], "ωB97M-V": [-22.0, -15.3, -10.8, -7.5], "spread": [8.0, 6.5, 5.5, 4.7]}}, "log10_rate_per_site_per_second_if_it_were_the_only_reaction": {"r²SCAN+rVV10": [-41.5, -36.4, -32.9, -30.3], "rev-vdW-DF2": [-48.3, -41.9, -37.5, -34.3], "optB88-vdW": [-41.7, -36.5, -33.0, -30.4], "HSE06-D3(BJ)": [-38.0, -33.6, -30.5, -28.3], "ωB97M-V": [-39.7, -34.9, -31.6, -29.3], "spread": [10.3, 8.3, 7.0, 6.0]}}, {"equation": "N–H* + Ru(C₆H₆)(chd) → N–Ru(chd)(C₆H₆·H)*", "note": "By r²SCAN+rVV10 at 150 °C its product mostly falls back, so its rate rests on the assumed further step, and would be higher if that is quicker.", "vibrations": "calculated and estimated", "over_its_transition_state_from_the_bound_molecule": {"log10_prefactor_per_second_at_250_C": 12.6, "log10_rate_constant_per_second": {"r²SCAN+rVV10": [-26.9, -19.4, -14.2, -10.6], "rev-vdW-DF2": [-27.3, -19.7, -14.5, -10.8], "optB88-vdW": [-24.3, -17.2, -12.5, -9.0], "HSE06-D3(BJ)": [-24.7, -17.6, -12.7, -9.3], "ωB97M-V": [-28.5, -20.7, -15.3, -11.5], "spread": [4.2, 3.5, 2.8, 2.5]}}, "log10_rate_per_site_per_second_if_it_were_the_only_reaction": {"r²SCAN+rVV10": [-45.0, -39.3, -35.4, -32.6], "rev-vdW-DF2": [-47.4, -41.2, -37.0, -33.9], "optB88-vdW": [-41.6, -36.6, -33.1, -30.6], "HSE06-D3(BJ)": [-44.4, -38.8, -35.0, -32.2], "ωB97M-V": [-44.3, -38.7, -34.9, -32.1], "spread": [5.8, 4.6, 3.9, 3.3]}}, {"equation": "Ru(C₆H₆)(chd) → Ru(C₆H₆)* + chd", "vibrations": "calculated and estimated", "over_its_transition_state_from_the_bound_molecule": {"log10_prefactor_per_second_at_250_C": 12.6, "log10_rate_constant_per_second": {"r²SCAN+rVV10": [-31.9, -23.4, -17.6, -13.4], "rev-vdW-DF2": [-30.4, -22.2, -16.6, -12.6], "optB88-vdW": [-29.0, -21.1, -15.7, -11.8], "HSE06-D3(BJ)": [-30.7, -22.4, -16.8, -12.7], "spread": [2.9, 2.3, 1.9, 1.6]}}, "log10_rate_per_site_per_second_if_it_were_the_only_reaction": {"r²SCAN+rVV10": [-38.0, -31.1, -26.3, -22.9], "rev-vdW-DF2": [-38.3, -31.3, -26.5, -23.1], "optB88-vdW": [-34.1, -27.9, -23.7, -20.6], "HSE06-D3(BJ)": [-36.6, -29.9, -25.4, -22.1], "spread": [4.2, 3.4, 2.8, 2.5]}}]}, "notes_on_the_results": {"doubts": ["The crystal's own narrow channels run straight through the slab, to its held back. Its lowest empty level lies at its back."]}, "run_times": ["placing of the adsorbate's starts, by geometry alone: 8 s on 4 vCPUs (Intel Xeon).", "relaxations with a learned potential, and not DFT, 2 runs (177 atoms): 2 to 55 s each on one shared H100.", "anneals by molecular dynamics, and relaxations with a learned potential, and not DFT, 7 runs (163 to 177 atoms): 32 to 74 s each on one shared H100.", "search for poses with the learned potential PET-MAD-S 1.6.0 and D3 (177 atoms): 1,984 s on 16 vCPUs (AMD EPYC).", "r²SCAN+rVV10 relaxation, with the learned potential PET-MAD choosing the steps, 18 runs (150 to 177 atoms): 42 to 345 s each on 16 vCPUs (AMD EPYC, Intel Xeon).", "r²SCAN+rVV10 single point, with a search for lower electronic states, 50 runs (150 to 177 atoms): 46 to 1,415 s each on 16 vCPUs (AMD EPYC, Intel Xeon).", "r²SCAN+rVV10 relaxation of a molecule in the DFT code, with the learned potential PET-MAD choosing the steps (27 atoms): 35 s on 16 vCPUs (AMD EPYC).", "r²SCAN+rVV10 single point of a molecule in the DFT code, with a search for lower electronic states (27 atoms): 53 s on 16 vCPUs (AMD EPYC).", "search for the step's paths with the learned potential PET-MAD and D3(BJ), 5 runs (177 atoms): 6,384 to 21,544 s each on 32 vCPUs (AMD EPYC, Intel Xeon).", "first guesses at the step's saddles with the learned potential PET-MAD and D3(BJ), 5 runs (177 atoms): 420 to 773 s each on 16 vCPUs (AMD EPYC, Intel Xeon).", "searches for saddles and their ends with a learned potential, and not DFT, 15 runs (177 atoms): 12 to 995 s each on one shared H100.", "turning groups about their bonds, with no energies, 5 runs: 3 to 8 s each on 4 vCPUs (AMD EPYC, Intel Xeon).", "checks of the proposed structures with the learned potential PET-MAD and D3(BJ), 5 runs (177 atoms): 283 to 641 s each on 8 vCPUs (Intel Xeon).", "r²SCAN+rVV10 search for saddles and their ends in the DFT code, with the learned potential PET-MAD choosing the steps, 7 runs (177 atoms): 3,220 to 22,515 s each on 32 vCPUs (AMD EPYC, Intel Xeon).", "rev-vdW-DF2 single point of a molecule in the DFT code, with a search for lower electronic states (27 atoms): 60 s on 16 vCPUs (AMD EPYC).", "optB88-vdW single point of a molecule in the DFT code, with a search for lower electronic states (27 atoms): 26 s on 16 vCPUs (AMD EPYC).", "HSE06-D3(BJ) single point of a molecule in the DFT code, with a search for lower electronic states (27 atoms): 14 s on one H200.", "ωB97M-V single point of a molecule in the DFT code, with a search for lower electronic states (27 atoms): 28 s on one H200.", "rev-vdW-DF2 single point, with a search for lower electronic states, 3 runs (150 to 177 atoms): 41 to 180 s each on 16 vCPUs (AMD EPYC, Intel Xeon).", "optB88-vdW single point, with a search for lower electronic states, 3 runs (150 to 177 atoms): 40 to 93 s each on 16 vCPUs (AMD EPYC, Intel Xeon).", "HSE06-D3(BJ) single point, with a search for lower electronic states (150 atoms): 17 s on one H200.", "ωB97M-V single point, with a search for lower electronic states (150 atoms): 26 s on one H200.", "rev-vdW-DF2 single points on 4 structures in the DFT code, with a search for lower electronic states, 4 runs (177 atoms): 205 to 524 s each on 16 vCPUs (AMD EPYC, Intel Xeon).", "optB88-vdW single points on 4 structures in the DFT code, with a search for lower electronic states, 4 runs (177 atoms): 300 to 695 s each on 16 vCPUs (AMD EPYC, Intel Xeon).", "HSE06-D3(BJ) single points on 4 structures in the DFT code, with a search for lower electronic states, 4 runs (177 atoms): 926 to 1,836 s each on 16 vCPUs (AMD EPYC).", "a run of the DFT code that needed more memory, 6 runs (177 atoms): 872 to 9,064 s each on 16 vCPUs (AMD EPYC, Intel Xeon).", "ωB97M-V single points on 4 structures in the DFT code, with a search for lower electronic states, 4 runs (177 atoms): 3,000 to 7,692 s each on 32 vCPUs (AMD EPYC, Intel Xeon).", "rev-vdW-DF2 single points on 3 structures in the DFT code, with a search for lower electronic states (177 atoms): 185 s on 16 vCPUs (AMD EPYC).", "optB88-vdW single points on 3 structures in the DFT code, with a search for lower electronic states (177 atoms): 265 s on 16 vCPUs (Intel Xeon).", "HSE06-D3(BJ) single points on 3 structures in the DFT code, with a search for lower electronic states (177 atoms): 802 s on 16 vCPUs (AMD EPYC).", "ωB97M-V single points on 3 structures in the DFT code, with a search for lower electronic states (177 atoms): 2,399 s on 32 vCPUs (AMD EPYC).", "r²SCAN+rVV10 relaxation of a molecule in the DFT code, with the learned potential PET-MAD choosing the steps (14 atoms): 71 s on 8 vCPUs (Intel Xeon).", "r²SCAN+rVV10 single point of a molecule in the DFT code, with a search for lower electronic states (14 atoms): 33 s on 8 vCPUs (AMD EPYC).", "rev-vdW-DF2 single point of a molecule in the DFT code, with a search for lower electronic states (14 atoms): 48 s on 8 vCPUs (Intel Xeon).", "optB88-vdW single point of a molecule in the DFT code, with a search for lower electronic states (14 atoms): 47 s on 8 vCPUs (Intel Xeon).", "HSE06-D3(BJ) single point of a molecule in the DFT code, with a search for lower electronic states (14 atoms): 278 s on 8 vCPUs (Intel Xeon).", "rev-vdW-DF2 single points on 5 structures in the DFT code, with a search for lower electronic states (177 atoms): 420 s on 16 vCPUs (AMD EPYC).", "optB88-vdW single points on 5 structures in the DFT code, with a search for lower electronic states (177 atoms): 382 s on 16 vCPUs (AMD EPYC).", "HSE06-D3(BJ) single points on 5 structures in the DFT code, with a search for lower electronic states (177 atoms): 2,869 s on 16 vCPUs (AMD EPYC).", "r²SCAN+rVV10 force constants by finite differences in the DFT code, 19 runs (27 to 177 atoms): 207 to 2,109 s each on 16 vCPUs (AMD EPYC, Intel Xeon).", "HSE06-D3(BJ) single point, with a search for lower electronic states, 2 runs (177 atoms): 384 to 571 s each on 16 vCPUs (Intel Xeon).", "ωB97M-V single point, with a search for lower electronic states (177 atoms): 4,697 s on 16 vCPUs (Intel Xeon).", "ωB97M-V single point, with a search for lower electronic states (177 atoms): 1,309 s on 32 vCPUs (Intel Xeon)."]}